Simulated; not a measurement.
{"formula": "HfTi5Pt6", "space_group": "Cmmm", "property": "orbital make-up of the electronic states", "method": {"name": "r²SCAN, with Löwdin's projections of the states", "program": "our DFT code", "known_error": "In our tests on 61 crystals, our DFT code and VASP agreed within 0.05 eV on a centre and 1 point on a share nine times in ten, but another choice of orbitals often changes a share by 10 to 60% of itself, and typically moves a centre by 0.1 eV, or by 0.3 for an early metal's d and 0.7 for a metal's p."}, "notes": ["Our DFT code projects the states on free atoms' orbitals, made orthogonal by Löwdin's method, and our own script averages over energy, so counts and shares are approximate.", "A shell's centre is the mean energy of the middle 80% of its filled states, over all its element's atoms, and its marks are the means around their 10% and 90% points. Its count includes its share of the bonds, so a formally empty shell has one too.", "Energies are from the Fermi level, and states are counted down to −12 eV, or −17 for Hf 5d and Ti 3d. A shell may have gaps between its marks, so its centre is a mean and needn't be a level. Weight in a distant band can pull a mark far out, and the centre too.", "Densities of states are of both spins, and are converged to about 5%, except beside narrow peaks and in dips. Those at the Fermi level are averaged over about 0.1 eV, so beside a steep edge they take in its tail.", "The rest of the states lies in shells that aren't named, such as most elements' outer s, or in no orbital, as between the atoms. Most metals' empty p shells aren't projected on, so their neighbours' counts and shares take in part of that weight.", "These states are calculated without spin–orbit coupling, which would split Hf 5d and Pt 5d.", "The remaining notes are on the crystal's structure and ground state.", "r²SCAN can give a metal moments that are too large, or that the real one lacks, and can choose the wrong order."], "values": {"filled_shells": {"Hf 5d": {"electrons_per_atom": 3.1, "centre_eV": -3.17, "lower_mark_eV": -6.0, "upper_mark_eV": -0.5}, "Ti 3d": {"electrons_per_atom": 2.9, "centre_eV": -2.13, "lower_mark_eV": -5.4, "upper_mark_eV": -0.3}, "Pt 5d": {"electrons_per_atom": 8.9, "centre_eV": -4.21, "lower_mark_eV": -5.8, "upper_mark_eV": -2.4}}, "states_at_the_fermi_level_per_eV_per_atom": 0.57, "mean_states_per_eV_per_atom_in_ranges_from_the_fermi_level": {"−1.5 to 0 eV": 0.71, "−0.3 to 0 eV": 0.56, "0 to 0.3 eV": 0.62, "0 to 1.5 eV": 0.98}, "shares_at_the_fermi_level_percent": {"Ti 3d": 63, "Pt 5d": 19, "Hf 5d": 8, "the rest": 11}, "states_at_the_fermi_level_per_eV_per_atom_of_its_element": {"Hf 5d": 0.56, "Ti 3d": 0.86, "Pt 5d": 0.22}}, "structure": {"cell": {"a": 4.019, "b": 12.06, "c": 7.808}, "sites": [["Hf", "2a", 0, 0, 0], ["Ti", "2d", 0, 0, 0.5], ["Ti", "4i", 0, 0.3247, 0], ["Ti", "4j", 0, 0.3339, 0.5], ["Pt", "4l", 0, 0.5, 0.2529], ["Pt", "8n", 0, 0.1674, 0.2544]], "relaxed_in": "r²SCAN", "starting_structure": "a calculated one from the Alexandria database"}, "ground_state": {"method": "r²SCAN", "program": "our DFT code", "energy_above_hull_meV_per_atom": 53, "magnetic_order": "ferrimagnetic"}, "notes_on_the_results": {"notes": ["Within 1.5 eV of the Fermi level the density of states, per eV and atom and averaged over about 0.1 eV, is highest (1.32) at +1.20 eV. Within 1.5 eV of the Fermi level it is lowest (0.55) at −0.15 eV."]}, "run_times": {"this_property": ["Our DFT code, r²SCAN single point with density of states (12 atoms, 405 k-points, 2,601-point k-mesh for the density of states, spin-polarised): 3.1 min on 16 vCPUs (Intel Xeon)."]}}